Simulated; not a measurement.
{"formula": "NiPdPtAu", "space_group": "P4mm", "property": "electric field gradients and quadrupole couplings", "method": {"name": "r²SCAN", "program": "our DFT code", "known_error": "These runs use our DFT code's usual PAW data, as the ground state did."}, "notes": ["The gradients are for atoms at rest. Vzz is the tensor's principal value of largest size. A coupling is the size of eQVzz/h, for the isotope's tabulated quadrupole moment Q (Stone, IAEA, INDC(NDS)-0833, 2021).", "Spin–orbit coupling is left out, which can move the gradients at and beside Pt and Au. In our tests it moved some heavy elements' by next to nothing, and Bi's in Bi₂Se₃ by over half.", "We haven't compared a gradient at Pt with measurement, so the known error doesn't cover it.", "The gradients are those of the magnetic state, whose order, uneven filling of the orbitals or slight distortion can give a site a gradient or an asymmetry that the structure's symmetry forbids. Where it makes a site's atoms differ, the largest is given. An NQR line leaves out the hyperfine field of that order, which would split it.", "The remaining notes are on the crystal's structure and ground state.", "r²SCAN can give a metal moments that are too large, or that the real one lacks, and can choose the wrong order."], "caution": "Some of these results are doubtful; see the notes after them.", "structure": {"cell": {"a": 2.801, "c": 7.478}, "sites": [["Ni", "1a", 0, 0, 0], ["Pd", "1b", 0.5, 0.5, 0.2213], ["Pt", "1b", 0.5, 0.5, 0.7824], ["Au", "1a", 0, 0, 0.4982]], "relaxed_in": "r²SCAN", "starting_structure": "a calculated one from the Alexandria database"}, "values": {"sites": {"Ni": {"Vzz_1e21_V_per_m2": 0.63, "asymmetry": 0.0, "isotope": "61Ni", "quadrupole_coupling_size_MHz": 2.47, "highest_NQR_line_MHz": 1.24}, "Pd": {"Vzz_1e21_V_per_m2": 0.23, "asymmetry": 0.0, "isotope": "105Pd", "quadrupole_coupling_size_MHz": 3.66, "highest_NQR_line_MHz": 1.1}, "Pt": {"Vzz_1e21_V_per_m2": 1.77, "asymmetry": 0.0}, "Au": {"Vzz_1e21_V_per_m2": 1.14, "asymmetry": 0.0, "Vzz_axis": "along c", "isotope": "197Au", "quadrupole_coupling_size_MHz": 15.0, "highest_NQR_line_MHz": 7.51}}}, "ground_state": {"method": "r²SCAN", "program": "our DFT code", "energy_above_hull_meV_per_atom": 70, "magnetic_order": "ferromagnetic"}, "notes_on_the_results": {"notes": ["By Löwdin's projections in our DFT code, Au's d orbitals hold 9.72 electrons, and dxy + dx²−y² − (dxz + dyz)/2 − dz² is 0.00, with z along the axis of Vzz. These counts move charge from anions to cations, so they compare only between sites with like neighbours, and to about 0.03 electron. A positive imbalance makes Vzz more positive, but uneven p orbitals, which aren't counted, often outweigh it.", "The gradient at Pd and Pt is what is left of large parts that cancel. In our repeats of gradients over 0.3 × 10²¹ V/m² that passed our other checks, our DFT code's and VASP's sizes differed by over a quarter at 3 of 36 sites of Pd.", "The gradient at Au is less sure than the known error says. Those of linear gold(I) were 11 to 38% too small, and those of square-planar gold(III) up to 1.9 mm/s off, most of all where the measured one is near zero.", "The gradient at Ni is less sure than the known error says. In our repeats of gradients over 0.3 × 10²¹ V/m² that passed our other checks, our DFT code's and VASP's sizes differed by over a quarter at 17 of 48 sites of Ni, against 4% of the sites of most other elements.", "At Ni, Pd and Pt, a coarser mesh of k-points may change the gradient by up to a quarter, or by 0.04 × 10²¹ V/m² where it is small."]}, "run_times": {"this_property": ["Our DFT code, r²SCAN single point with electric field gradients (4 atoms, 16,820 k-points, spin-polarised): 65 s on 16 vCPUs (Intel Xeon).", "Our DFT code, r²SCAN single point with electric field gradients on a coarser k-mesh as a check (4 atoms, 6,776 k-points, spin-polarised): 3.9 min on 4 vCPUs (Intel Xeon).", "Our DFT code, r²SCAN single point (4 atoms, 3,468 k-points, spin-polarised): 2.1 min on 4 vCPUs (AMD EPYC).", "Together these used 41 vCPU-minutes."]}}